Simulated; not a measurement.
{"step": "Cu(hfac)2* → Cu(hfac)* + hfac*", "covered_by": "Al*, 29 in the cell, or 15.9 a nm²", "abbreviations": {"hfac": "hexafluoroacetylacetonate, C5HO2F6"}, "face": "θ-CuAl₂(001)", "about": "Part of a network of reactions for the thermal atomic layer deposition of CuAl2 on itself. The slab was cut from the crystal at rev-vdW-DF2's lattice (a = 6.044, c = 4.870 Å), and is 7.1 Å thick, with its lowest 55% of atoms held and Al outermost. In rev-vdW-DF2 it had the lowest surface energy of 29 endings of 9 low-index faces that aren't polar, each in its smallest cell, at chemical potentials midway between those of the film's equilibria with its two neighbouring solids. In rev-vdW-DF2's tests of this slab with Cl, CO and an adatom, a finer k-mesh than the energies' moved an energy of adsorption by up to 0.07 eV (5.8%), a wider cell (where the site was the same) by 0.02 eV (1.8%), and more held layers by 0.10 eV (8.0%), where the percentages are of those energies' mean size. The film is taken to be this form of the crystal, though it may grow in another, or be amorphous.", "method": "Plane-wave PAW DFT in our DFT code. rev-vdW-DF2 made the structures and vibrations, from starts that learned potentials proposed, and r²SCAN+rVV10, optB88-vdW and RPBE are single points on those structures. optB88-vdW is close kin to rev-vdW-DF2, so their agreement shows little. RPBE has no dispersion, so it binds large fragments too weakly, to the slab and to each other. A star marks what is adsorbed. Energies are electronic, with no zero-point energy unless they say so. PET-MAD ran with D3 dispersion. The slab is Al80Cu30, with its lowest 60 atoms held, in a cell of 1.83 nm² by 30 Å, with a dipole correction. Its k-mesh is 2×2 shifted for structures and 3×3 for energies, which are extrapolated from a Gaussian smearing of 0.2 eV. Each energy had a search for lower electronic states. rev-vdW-DF2's also tested for a magnet, and the other methods have spin only where it found one. In a bond or a structure the slab's atoms are marked (s) and the layer's (l), and z is from the slab's highest atom under the layer alone. Atoms count as bonded within 1.22 times the sum of their covalent radii plus 0.1 Å, and hollows of different stacking aren't told apart. Wavenumbers are with the slab held still, so by the reduced mass the stretch of a bond to one of its atoms is too low, by up to about half where that atom is much the lighter. The layer is held still too, so the stretch of a heavy atom's bond to one of its light atoms can be several times too low. The layer serves as the surface. Its atoms stay near their places in the lowest arrangement found in which all touch the slab, and none of the slab's moves by over about 1.8 Å. Each energy is taken against that layer alone. Whatever the equation names is added to the whole layer. Whether such a layer would form, or last at a process's temperature, isn't tested here. Each reactant and product is at its lowest found, in a cell of its own with the whole layer.", "the_layer_alone_in_rev-vdW-DF2": {"copies_by_their_bonds": {"Al to 4 Al and 1 Cu": 9, "Al to 2 Al": 7, "Al to 1 Al": 7, "no bond to the slab": 3, "Al to 3 Al": 2, "Al to 3 Al and 1 Cu": 1}, "contacts_of_bonding_length_between_copies": {"Al–Al": 73}}, "search": "The learned potential PET-MAD began 32 scans, and refined the lowest. DFT tried 3 of its lowest paths, and a lower one may exist. Moves between sites are taken to be faster than the step.", "known_errors": ["Against 15 barriers of small molecules on Ru, Rh, Ir and NiAl, derived from measurements (three are those of functionals that match molecular beams, one of them RPBE), the mean absolute error was 0.41 eV (46% of the mean size) in rev-vdW-DF2, 0.50 (55%) in r²SCAN+rVV10, 0.35 (39%) in optB88-vdW and 0.16 (18%) in RPBE. On average rev-vdW-DF2 put the 7 from the gas 0.56 eV (77%) too low, the 5 splittings on the surface 0.29 eV (31%) too low and the 3 recombinations 0.28 eV (22%) too high. In rev-vdW-DF2, 29 differences between them of over 0.2 eV (0.87 on average) were 58% off, and 86% had the right sign. So rev-vdW-DF2 missed our pass mark (0.2 eV and 25%, with differences under 50% off and 85% right in sign). RPBE met it. Trends between faces are barely tested. No measured case had a halogen, a precursor or a large ligand, or was on Mo or a silicide.", "In all 26 whole reactions that were checked against tabulated enthalpies (of metal halides, carbonyls and RuO₄), all four methods put the way from the gaseous precursor to the film too far uphill, by a mean 1.6 to 1.9 eV a molecule (47% to 57% of the mean size). Their spread doesn't show this error, and how it's shared among the steps is unknown.", "That check is of clean faces. Among spectators only two values were checked, water's binding among O on Ru and CO's barrier to burning among O on Rh (with 0.44 of a layer, against the measured 0.5), and the mean absolute error was 0.18 eV (20% of the mean size) in rev-vdW-DF2, 0.33 (37%) in r²SCAN+rVV10, 0.18 (21%) in optB88-vdW and 0.27 (30%) in RPBE. These are too few for a pass.", "A lower arrangement may exist. A fragment that is no step's reactant has seldom had such a start.", "Of 161 random states and tops on covered faces, a search twice as long from another seed found one lower by over 0.1 eV for 29 (18%), by 1.12 eV at most, and only a higher one for 25. It found one for 1 of the 2 that had none.", "In 14 random cases with no spin in the narrower cells, VASP's r²SCAN+rVV10 gave the saddles' heights over their two ends within 0.008 eV of this program's on average (1.0% of their mean size), and 0.04 eV at worst."], "outcome": "The top is a saddle that was converged on DFT's forces, with a negative curvature along its mode. DFT relaxations from its two sides gave the structures before and after it. Those could stop at 0.05 eV/Å, so either may be a shelf and no true minimum.", "top_above_the_reactants_eV": {"covered": {"rev-vdW-DF2": 0.06, "r²SCAN+rVV10": 0.12, "optB88-vdW": 0.06, "RPBE": 0.09, "range": "0.06 eV, of values near zero (0.06 eV without RPBE)"}, "clean": {"r²SCAN+rVV10": 0.54, "optB88-vdW": 0.29, "RPBE": 0.29}}, "top_above_the_free_molecule_eV": {"covered": {"rev-vdW-DF2": -4.56, "r²SCAN+rVV10": -4.6, "optB88-vdW": -4.94, "RPBE": -2.25, "range": "2.69 eV, 66% of their mean size (0.38 eV without RPBE)", "signs": "agree"}, "clean": {"r²SCAN+rVV10": -5.96, "optB88-vdW": -6.31, "RPBE": -2.99}}, "rise_of_the_top_from_the_clean_face_eV": {"r²SCAN+rVV10": 1.36, "optB88-vdW": 1.37, "RPBE": 0.73, "signs": "agree"}, "rates": {"about": "By transition-state theory, at kT/h over the highest in free energy of the top and the two sides, with no tunnelling, diffusion or count of equivalent paths. Where two fragments meet, a constant is per site, and is to be multiplied by both coverages. The adsorbate's atoms vibrate harmonically on a rigid slab, with imaginary modes and those under 50 cm⁻¹ raised to that, which understates the entropy of what is loosely bound. They leave out the layer's own vibrations and the entropy of its arrangements. The products apart have no energy here, so no rise to them is counted.", "°C": [200, 300, 400], "forward": {"rev-vdW-DF2_zero_point_change_to_the_top_eV": -0.01, "rev-vdW-DF2_prefactor_over_the_top_at_300_°C_per_s": "1.2e+12", "log10_rate_constant_per_s": {"rev-vdW-DF2": [11.5, 11.6, 11.7], "r²SCAN+rVV10": [10.8, 11.0, 11.2], "optB88-vdW": [11.5, 11.6, 11.6], "RPBE": [11.2, 11.4, 11.5], "range": [0.7, 0.6, 0.5], "range_without_RPBE": [0.7, 0.6, 0.5]}}, "from_the_gas": {"about": "Of an ideal gas that is trapped at every collision, and then either leaves or takes this step, on 15 sites a nm².", "collisions_per_site_and_s_at_10_Pa": [3700.0, 3400.0, 3100.0], "log10_chance_per_collision": {"rev-vdW-DF2": [0.0, 0.0, 0.0], "r²SCAN+rVV10": [0.0, 0.0, 0.0], "optB88-vdW": [0.0, 0.0, 0.0], "RPBE": [0.0, 0.0, 0.0], "range": [0.0, 0.0, 0.0], "range_without_RPBE": [0.0, 0.0, 0.0]}}}, "in_rev-vdW-DF2": {"apart": {"Cu(hfac)2*": "Cu to 4 Al; O to 1 Al (×3); C to 1 Al"}, "along_the_path": {"before": {"eV_against_the_top_on_the_structures_mesh": -0.06, "parting_Cu1–O21_Å": 2.04, "bonded": "Cu to 4 Al; O to 1 Al (×3); C to 1 Al"}, "top": {"eV_against_the_top_on_the_structures_mesh": 0.0, "parting_Cu1–O21_Å": 2.25, "bonded": "Cu to 4 Al; O to 1 Al (×3); C to 1 Al"}, "after": {"eV_against_the_top_on_the_structures_mesh": -0.53, "parting_Cu1–O21_Å": 3.34, "bonded": "Cu to 5 Al; O to 1 Al (×3); C to 1 Al; O to 2 Al"}}, "at_the_top": {"bonds_to_the_slab_Å": {"Cu1–Al(l)": [2.46, 2.46, 2.58, 2.83], "O2–Al(l)": [1.84], "C6–Al(l)": [2.08], "O7–Al(l)": [1.84], "O16–Al(l)": [1.81]}, "own_bonds_Å": {"O2–C3": 1.35, "C3–C4": 1.35, "C4–C6": 1.5, "Cu1–O7": 2.18, "C6–O7": 1.46, "C6–C8": 1.52, "C8–F9": 1.36, "C8–F10": 1.37, "C8–F11": 1.36, "C3–C12": 1.51, "C12–F13": 1.36, "C12–F14": 1.35, "C12–F15": 1.37, "O16–C17": 1.3, "C17–C18": 1.38, "C18–C20": 1.41, "C20–O21": 1.26, "C20–C22": 1.54, "C22–F23": 1.37, "C22–F24": 1.34, "C22–F25": 1.35, "C17–C26": 1.53, "C26–F27": 1.36, "C26–F28": 1.35, "C26–F29": 1.35}, "bader_charge_e": "not given, as its basins were doubtful", "work_function_eV": {"the_layer_alone": 4.29, "with_it": 4.72}, "wavenumbers_cm-1": "32i 16 17 27 32 36 40 43 48 50 57 68 79 88 94 101 112 127 133 144 165 174 184 203 231 233 247 260 263 297 298 306 324 328 346 366 406 420 448 462 480 486 493 504 518 548 549 586 587 625 637 671 680 684 701 711 722 776 788 815 817 865 919 934 1009 1031 1036 1058 1066 1075 1080 1109 1120 1121 1133 1149 1188 1206 1246 1255 1326 1409 1473 1550 1627 3099 3148", "structure_Å": "Cu1 0.00 0.00 3.62; O2 -1.99 -0.90 4.14; C3 -2.00 -1.52 5.35; C4 -1.02 -2.33 5.80; H5 -1.14 -2.76 6.79; C6 0.19 -2.70 5.00; O7 1.06 -1.57 4.70; C8 0.99 -3.73 5.79; F9 1.30 -3.32 7.05; F10 2.18 -4.03 5.19; F11 0.29 -4.89 5.91; C12 -3.24 -1.21 6.15; F13 -3.35 0.13 6.40; F14 -3.27 -1.84 7.34; F15 -4.36 -1.56 5.46; O16 -3.35 3.02 5.09; C17 -2.76 3.45 6.17; C18 -1.48 3.18 6.60; H19 -1.12 3.68 7.50; C20 -0.65 2.23 5.97; O21 -0.98 1.51 4.99; C22 0.78 2.07 6.53; F23 1.60 2.98 5.92; F24 1.28 0.85 6.29; F25 0.84 2.30 7.86; C26 -3.67 4.36 6.99; F27 -4.04 5.45 6.25; F28 -3.08 4.82 8.11; F29 -4.81 3.72 7.34; Al(l) 2.23 -1.71 3.29; Al(l) 0.14 -1.22 1.35; Al(l) 1.85 0.69 2.15; Al(l) -0.82 1.67 2.01; Al(l) -2.45 -1.60 2.50; Al(l) -0.39 -3.32 3.11; Al(l) -2.90 2.38 3.46"}}, "notes": ["Cu(hfac)2* is bound differently on the clean face (Cu to 4 Al and 1 Cu; O to 1 Al (×3); C to 1 Al (×2); F to 1 Al; O to 2 Al), so the two faces' values are of unlike states.", "The two faces' tops are bound in unlike ways, so their difference includes a change of path."], "doubts": ["Some of these results are doubtful; see the notes after them."], "notes_on_the_results": {"doubts": ["On PET-MAD 27 of 112 starts of Cu(hfac)2* broke up, so it may split as it lands. Its state is only the lowest that stayed whole.", "On PET-MAD 41 of 112 starts of Cu(hfac)2* on the clean face broke up, so it may split as it lands. Its state is only the lowest that stayed whole."]}, "run_times": ["a search for a fragment's layers with the learned potential PET-MAD (140 atoms): 4,751 s on 16 vCPUs (AMD EPYC).", "anneals by molecular dynamics, and relaxations with a learned potential, and not DFT (139 atoms): 157 s on one shared H100.", "relaxations with a learned potential, and not DFT (139 atoms): 3 s on one shared H100.", "rev-vdW-DF2 relaxation of a slab in our DFT code, 5 runs (139 atoms): 76 to 296 s each on 16 vCPUs (AMD EPYC, Intel Xeon).", "rev-vdW-DF2 single point on a slab in our DFT code, with a search for lower electronic states, 2 runs (139 atoms): 48 to 547 s each on 16 vCPUs (AMD EPYC, Intel Xeon).", "a search for a fragment's poses with the learned potential PET-MAD (168 atoms): 3,738 s on 16 vCPUs (Intel Xeon).", "a search for a step's saddles with the learned potential PET-MAD (168 atoms): 3,121 s on 16 vCPUs (Intel Xeon).", "rev-vdW-DF2 search for a saddle and its ends in our DFT code, with the learned potential PET-MAD choosing the steps (168 atoms): 2,404 s on 16 vCPUs (AMD EPYC).", "a run of our DFT code that needed more memory, 2 runs (139 to 168 atoms): 273 to 433 s each on 16 vCPUs (AMD EPYC, Intel Xeon).", "rev-vdW-DF2 single point on a slab in our DFT code, with a search for lower electronic states, 2 runs (139 to 168 atoms): 211 to 729 s each on 32 vCPUs (Intel Xeon).", "r²SCAN+rVV10 single point on a slab in our DFT code, with a search for lower electronic states, 2 runs (139 to 168 atoms): 314 to 388 s each on 16 vCPUs (AMD EPYC, Intel Xeon).", "optB88-vdW single point on a slab in our DFT code, with a search for lower electronic states, 2 runs (139 to 168 atoms): 80 to 108 s each on 16 vCPUs (AMD EPYC).", "RPBE single point on a slab in our DFT code, with a search for lower electronic states, 2 runs (139 to 168 atoms): 116 to 186 s each on 16 vCPUs (AMD EPYC, Intel Xeon).", "rev-vdW-DF2 force constants of an adsorbate by finite differences in our DFT code, 5 runs (168 atoms): 1,085 to 3,879 s each on 16 vCPUs (AMD EPYC, Intel Xeon)."]}